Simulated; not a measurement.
{"formula": "K3GdF6", "space_group": "P2_1/c", "property": "dielectric response", "method": {"name": "r²SCAN finite displacements for the vibrations and the Born charges, by forces and Berry phases, and HSE06 perturbation theory for the electronic permittivity, at 0 K, in its magnetic order", "program": "dft", "known_error": "In our tests of this method on magnetic insulators in which HSE06 gave a value, most of them with a U, the electronic permittivity was typically 5% from the measured one (12 crystals, whose mean errors reached 10%), and the static one typically 7% (15, many measured at room temperature, whose mean errors reached 21%)."}, "notes": ["Perturbation theory here doesn't take r²SCAN with spin, so the electronic permittivity is HSE06's, on the same structure.", "The indices and the reflectance, at normal incidence, hold well below the gap and above the vibrations, and the polarisability is by Clausius and Mossotti's relation. A single permittivity is a mean over directions, and the single index and the reflectance follow from the mean electronic permittivity. The principal indices are listed lowest first, and the birefringence is their spread.", "Tensors have x along a and y in the plane of a and b, and a Born tensor is that of the atom at its site's listed position, with a row for each direction of the field. An element's sites are numbered in the structure's order.", "The listed frequencies are harmonic, at Γ and transverse, with each degenerate set given once. Stability away from Γ wasn't calculated.", "The remaining notes are on the crystal's structure and ground state.", "The gap of a halide in r²SCAN is typically 25 to 35% too narrow, by our tests.", "r²SCAN can choose the wrong magnetic order, or give one to a crystal that really has none."], "caution": "The crystal's structure or ground state is in some doubt; see the notes after the results.", "structure": {"cell": {"a": 6.335, "b": 6.612, "c": 10.871, "beta": 124.03}, "sites": [["K", "2a", 0, 0, 0], ["K", "4e", 0.2208, 0.0566, 0.7422], ["Gd", "2d", 0.5, 0, 0.5], ["F", "4e", 0.1645, 0.1798, 0.4474], ["F", "4e", 0.2467, 0.7296, 0.4203], ["F", "4e", 0.3984, 0.0671, 0.2728]], "relaxed_in": "r²SCAN", "starting_structure": "a calculated one from the Materials Project"}, "values": {"static_permittivity": null, "electronic_permittivity": 1.92, "ionic_permittivity": null, "refractive_index": 1.38, "principal_refractive_indices": [1.38, 1.384, 1.388], "birefringence": 0.008, "reflectance_below_the_gap": 0.026, "electronic_polarisability_Å3_per_formula_unit": 10.5, "static_permittivity_tensor": null, "electronic_permittivity_tensor": [[1.92, 0, 0.01], [0, 1.92, 0], [0.01, 0, 1.91]], "born_charges_e": [{"site": "K1", "mean": 1.19, "tensor": [[1.17, 0.05, -0.05], [0, 1.23, 0.04], [0.04, 0.06, 1.18]]}, {"site": "K2", "mean": 1.15, "tensor": [[1.17, 0.03, 0.03], [0.04, 1.18, 0], [0, 0.03, 1.11]]}, {"site": "Gd", "mean": 3.43, "tensor": [[3.5, 0.05, 0.1], [0.03, 3.35, -0.09], [0.06, -0.06, 3.43]]}, {"site": "F1", "mean": -1.16, "tensor": [[-1.42, 0.37, -0.13], [0.37, -1.15, 0.07], [-0.13, 0.07, -0.91]]}, {"site": "F2", "mean": -1.16, "tensor": [[-1.1, -0.33, -0.15], [-0.33, -1.43, -0.24], [-0.14, -0.23, -0.94]]}, {"site": "F3", "mean": -1.15, "tensor": [[-0.99, 0.01, 0.22], [0.02, -0.9, 0.16], [0.22, 0.16, -1.56]]}], "infrared_active_frequencies_cm-1": [26, 33, 62, 68, 75, 83, 88, 103, 106, 106, 117, 125, 132, 132, 144, 150, 154, 163, 166, 172, 182, 183, 197, 206, 211, 213, 231, 343, 347, 349, 364, 370, 378], "permittivity_that_each_adds": null, "other_optical_frequencies_cm-1": [49, 53, 72, 100, 101, 104, 118, 132, 145, 147, 155, 157, 192, 204, 212, 214, 218, 235, 357, 366, 368, 392, 456, 459], "highest_polar_longitudinal_frequency_cm-1": 441}, "ground_state": {"method": "r²SCAN", "program": "dft", "energy_above_hull_meV_per_atom": 33, "magnetic_order": "ferromagnetic", "kind_of_order_is_decided_in_this_method": false}, "notes_on_the_results": {"notes": ["The static permittivity is too unsure to count as a result. It rests on a polar vibration so soft, at 33 cm⁻¹, that a small error in the forces would change it by more than a fifth. As calculated, the static permittivity would be 8.58 along b, and from 6.46 to 23.6 in the plane of a and c, with a mean of 12.9. The lowest vibration that adds 0.1 or more is at 26 cm⁻¹ (kinetic energy 49% F, 37% Gd and 14% K). The polar vibrations' mean frequency, weighted by what each adds and taken over inverse squares, is only roughly 40 cm⁻¹.", "The lowest optical vibration's kinetic energy is 49% F, 37% Gd and 14% K, and the highest one's 100% F.", "The structure's symmetry forbids piezoelectricity.", "For comparison, the crystal was relaxed again and calculated wholly in PBEsol. Its volume there is 0.4% smaller. Its gap on the k-mesh is then 4.53 eV. That gives a mean electronic permittivity of 2.07 and no firm static one, with the lowest vibration at 18 cm⁻¹. That relaxation, and any run in PBEsol with phonons or Berry phases, count in this record's times, but not in its values.", "The remaining notes are on the crystal's structure and ground state.", "The magnetic order is undecided, since the lowest states are too close to rank with confidence."]}, "run_times": {"this_property": ["r²SCAN finite-difference Γ-point phonons with their ground state (20 atoms, 24 k-points, spin-polarised): 18 min on 16 vCPUs (Intel Xeon).", "r²SCAN single point with Berry-phase polarisation, 31 runs (20 atoms, 48 k-points, spin-polarised): 41 s to 3.1 min each on 16 vCPUs, summing to 51 min.", "HSE06 single point (20 atoms, 8 k-points, spin-polarised): 27 s on 16 vCPUs (AMD EPYC).", "HSE06 DFPT permittivity and Born charges with their ground state (20 atoms, 8 k-points, spin-polarised): 4.0 min on 32 vCPUs (AMD EPYC).", "PBEsol single point (20 atoms, 24 k-points, spin-polarised): 11 s on 4 vCPUs (AMD EPYC).", "PBEsol single point (20 atoms, 96 k-points, spin-polarised): 10 s on 16 vCPUs (AMD EPYC).", "PBEsol relaxation (20 atoms, 24 k-points, spin-polarised, 4 steps): 7 s on 16 vCPUs (AMD EPYC).", "PBEsol single point with band energies, 2 runs (20 atoms, 96 k-points, spin-polarised): 14 s (bands at 39 k-points) and 16 s (bands at 86 k-points) on 16 vCPUs (AMD EPYC).", "PBEsol DFPT Γ-point phonons, permittivity and Born charges with their ground state (20 atoms, 24 k-points, spin-polarised): 5.1 min on 16 vCPUs (AMD EPYC).", "Together these used 22 vCPU-hours."]}}